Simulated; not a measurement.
{"formula": "Ba3SrSb3", "space_group": "P2_13", "property": "Mössbauer parameters", "of": {"nucleus": "121Sb"}, "method": {"name": "r²SCAN+rVV10", "program": "dft", "known_error": "In our tests its isomer shifts missed 16 measured ones by 0.5 mm/s on average, and its quadrupole couplings missed 83 measured ones of various elements, three of them Sb's, by 10% in the median."}, "notes": ["The parameters are for atoms at rest. Velocities are for the γ ray of 37.13 keV. The coupling is eQVzz, for the ground level's tabulated quadrupole moment Q of −543 mb (Stone, IAEA, INDC(NDS)-0833, 2021).", "The isomer shift is against InSb, from the density at the nucleus by a straight line that is fitted to the measured shifts of 16 sites. In our tests that line put InSb itself at +0.47 mm/s, and not at zero. How well it ranks similar crystals hasn't been tested.", "Spin–orbit coupling is left out, which can move the gradients at and beside Sb. In our tests it moved some heavy elements' by next to nothing, and Bi's in Bi₂Se₃ by over half."], "caution": "The crystal's structure or ground state is in some doubt; see the notes after the results.", "structure": {"cell": {"a": 10.327}, "sites": [["Ba", "4a", 0.0743, 0.0743, 0.0743], ["Ba", "4a", 0.3215, 0.3215, 0.3215], ["Ba", "4a", 0.5739, 0.5739, 0.5739], ["Sr", "4a", 0.8232, 0.8232, 0.8232], ["Sb", "12b", 0.0051, 0.7503, 0.1203]], "relaxed_in": "r²SCAN+rVV10", "starting_structure": "a calculated one from the Alexandria database"}, "values": {"sites": {"Sb": {"isomer_shift_mm_per_s": 0.79, "quadrupole_coupling_mm_per_s": -1.85, "Vzz_1e21_V_per_m2": 4.22, "asymmetry": 0.29, "Vzz_axis": "towards a neighbouring Sr"}}}, "ground_state": {"method": "r²SCAN+rVV10", "program": "dft", "energy_above_hull_meV_per_atom": 44, "magnetic_order": "none"}, "notes_on_the_results": {"notes": ["By Löwdin's projections, Sb's valence shell holds 1.53 s and 3.88 p electrons, of which the p orbital along the axis of Vzz holds 1.29 electrons, and the two across it 1.30 each on average. These counts move charge from anions to cations, so they compare only between sites with like neighbours, and to about 0.03 electron. In our tests an imbalance of under 0.2 electron followed the gradient poorly. In a few test crystals an s electron was worth about −19 mm/s of shift, and a p electron +1.", "The remaining notes are on the crystal's structure and ground state.", "The ground state's Fermi level lies about 0.4 eV below a gap of about 1.3 eV, with 4 holes between them for every 28 atoms.", "Spin–orbit coupling takes the ground state's density of states at the Fermi level from 1.02 to 0.75 per eV per atom. So large a change may come from a sharp peak, and is then unreliable."]}, "run_times": {"this_property": ["r²SCAN+rVV10 single point with electric field gradients, 2 runs (28 atoms): 31 s (54 k-points) and 45 s (5×5×5 k-mesh) on 16 vCPUs (Intel Xeon).", "r²SCAN+rVV10 single point (28 atoms, 5×5×5 k-mesh): 41 s on 16 vCPUs (AMD EPYC).", "Together these used 31 vCPU-minutes."]}}